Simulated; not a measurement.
{"formula": "Ta4Co5As5", "space_group": "I-4", "property": "doping limits", "method": {"name": "r²SCAN supercells of the charged native defects, at one k-point, corrected for their size, and set against HSE06's band edges", "program": "VASP 6.6.1, with our DFT code for the band edges and the permittivity, and pydefect 0.10.1 for the correction", "known_error": "Where two crystals' limits differed by 0.75 eV or more, the one with the lower value had reached the higher measured carrier density in 26 of 26 p-type pairs, mostly against three oxides, and 36 of 47 n-type ones, and in wide gaps the limits can be too hopeful by 0.7 eV or more."}, "notes": ["A limit is the Fermi level at which the first of these native defects costs nothing, and says nothing of whether a dopant dissolves or is shallow.", "The remaining notes are on the crystal's structure and ground state.", "The gap in r²SCAN is typically 20 to 30% too narrow, by our tests."], "structure": {"cell": {"a": 8.854, "c": 5.656}, "sites": [["Ta", "8g", 0.0979, 0.2003, 0.2517], ["Co", "2a", 0, 0, 0], ["Co", "8g", 0.1061, 0.7095, 0.4876], ["As", "2c", 0, 0.5, 0.25], ["As", "8g", 0.0946, 0.2124, 0.7512]], "relaxed_in": "r²SCAN", "starting_structure": "a calculated one from the Open Quantum Materials Database"}, "values": {"host_band_gap_eV": 1.89, "p_type_limit_above_valence_band_eV": 0.77, "n_type_limit_below_conduction_band_eV": -0.06, "growth_for_these_limits": "the best for each doping"}, "ground_state": {"method": "r²SCAN", "program": "our DFT code", "energy_above_hull_meV_per_atom": 0, "magnetic_order": "none"}, "notes_on_the_results": {"notes": ["The limits are from vacancies of Ta, Co and As; interstitial Ta, Co and As; the antisites Ta on Co, Ta on As, Co on Ta, Co on As, As on Ta and As on Co. Net charges are in brackets, with any spin. The elements' usual charges are no guide here, so each is taken with its electrons paired at growing charges of both signs, up to one that is too great for it, and beyond 4 only as far as its ions' full charges lead. Unpaired electrons are tried where one of those states has a level for them. A listed state needn't be the defect's stable one anywhere in the gap, and at a high charge may include carriers that the host traps beside it. High spins are tried on an added Co atom, but seldom on those around a defect. A defect that rebuilds its bonds in a way that wasn't calculated may cost less, which would make a limit too hopeful. The supercell has 56 atoms, and its images lie 10.5 Å apart. There, at one mean-value k-point, away from Γ, VASP relaxed 301 defect structures with PBEsol, and then, with r²SCAN, each defect's best at each charge that it held. A relaxation stops, often at its first step in the second functional, once it is predicted to gain under 4 meV more in the first or 8 meV in the second, and that gain is counted. One that runs out of steps may have up to 50 meV left. The size correction (after Kumagai and Oba) uses a static permittivity of 25.", "Aligned by the mean electrostatic potential, HSE06's valence-band top lies 0.51 eV below r²SCAN's, and its conduction-band bottom 0.03 eV above r²SCAN's, whose gap is 1.34 eV with the supercell's settings. These values leave out spin–orbit coupling, which narrows the ground state's gap by 0.02 eV. HSE06 may make the gap of a non-magnetic compound of Co far too wide, as it does that of pyrite, FeS₂, by over 1 eV, and the limits then too deep. The chemical potentials are bounded by the crystal's competing phases, calculated in our DFT code with r²SCAN at 0 K. Any lower form of its own formula is ignored.", "p-type limit: 0.77 eV, counted from the valence-band top into the gap. With the Fermi level there, interstitial Ta (5+) costs nothing. This is in the growth that favours p-type doping most, with chemical potentials, counted from the elements at 0 K, of −1.03 eV for Ta, 0.00 eV for Co and −0.42 eV for As, in equilibrium with elemental Co and solid CoAs₂ from the Materials Project.", "In that growth, with the Fermi level at the valence-band top, the formation energies, in the order in which the donors would pin it, are −3.87 eV for interstitial Ta (5+), −2.02 eV for interstitial Co (3+, spin 2), −1.33 eV for interstitial Co (2+, spin 3/2), −1.98 eV for interstitial As (3+), −2.53 eV for interstitial As (4+, spin 1/2), −2.53 eV for interstitial Co (4+, spin 5/2), −2.11 eV for Ta on Co (5+, spin 1/2), −1.72 eV for As on Co (5+, spin 1/2), −1.36 eV for As on Co (4+), −1.35 eV for Ta on Co (4+), −0.46 eV for Ta on Co (3+, spin 1/2), −0.46 eV for the Ta vacancy (3+, spin 1), 0.03 eV for the Co vacancy (2+, spin 1/2), 0.07 eV for Co on Ta (2+, spin 1), 0.14 eV for Co on As (4+, spin 1), 0.10 eV for the Co vacancy (+), 0.67 eV for As on Ta (4+), 1.17 eV for Co on As (6+, spin 1), 1.37 eV for Co on As (5+, spin 5/2), 0.61 eV for Ta on Co (2+), 0.89 eV for the Ta vacancy (2+, spin 1/2), 0.53 eV for As on Ta (+, spin 1/2), 1.61 eV for Co on As (3+, spin 3/2), 0.56 eV for interstitial Co (+, spin 1), 1.13 eV for As on Co (2+), 1.31 eV for As on Ta (2+), 3.38 eV for Ta on As (5+, spin 1/2), 2.43 eV for the As vacancy (3+, spin 1), 3.26 eV for interstitial Ta (4+, spin 1/2), 0.82 eV for Co on Ta (+, spin 1/2), 2.81 eV for interstitial Ta (3+, spin 1), 4.34 eV for Ta on As (4+), 3.45 eV for Ta on As (3+, spin 1/2), 2.68 eV for Co on As (2+, spin 1), 1.53 eV for the Ta vacancy (+), 1.70 eV for interstitial As (+), 3.54 eV for interstitial Ta (2+, spin 3/2), 3.57 eV for the As vacancy (2+, spin 1/2), 1.83 eV for Ta on Co (+, spin 1/2), 3.89 eV for Ta on As (2+, spin 1), 2.35 eV for As on Co (+, spin 1/2), 2.57 eV for Co on As (+, spin 5/2), 3.71 eV for the As vacancy (+), 3.98 eV for Ta on As (+, spin 1/2) and 4.86 eV for interstitial Ta (+, spin 1). Where a defect costs more at a greater charge, by these energies it never takes that charge with the Fermi level in the gap. Interstitial Ta (5+) has 4 Co at 2.42 Å and 6 As at 2.81 to 2.93 Å.", "n-type limit: −0.06 eV, counted from the conduction-band bottom into the gap, and so inside the band. Only with the Fermi level there would the Ta vacancy (5−) cost nothing. By HSE06's edges that is too near the edge to tell whether n-type doping is hindered. This is in the growth that favours n-type doping most, with chemical potentials, counted from the elements at 0 K, of −0.37 eV for Ta, −0.04 eV for Co and −0.90 eV for As, in equilibrium with solid TaAs from the Materials Project and solid TaCo from the Materials Project.", "In that growth, with the Fermi level at the conduction-band bottom, the formation energies, in the order in which the acceptors would pin it, are 0.32 eV for the Ta vacancy (5−), 0.29 eV for the Ta vacancy (4−, spin 1/2), 0.29 eV for the Ta vacancy (3−, spin 1), 0.73 eV for Co on As (4−, spin 1), 0.69 eV for Co on Ta (3−, spin 3/2), 0.53 eV for the Ta vacancy (2−, spin 3/2), 0.80 eV for Co on As (3−, spin 3/2), 1.37 eV for Co on As (5−, spin 1/2), 1.26 eV for the Co vacancy (4−, spin 1/2), 1.72 eV for Co on Ta (5−, spin 1/2), 1.48 eV for Co on Ta (4−, spin 1), 0.77 eV for Co on Ta (2−, spin 2), 1.25 eV for the Co vacancy (3−, spin 1), 1.21 eV for the Co vacancy (2−, spin 1/2), 1.25 eV for Co on As (2−, spin 1), 2.63 eV for Ta on Co (4−), 4.02 eV for As on Co (6−), 3.41 eV for Ta on As (5−, spin 1/2), 2.85 eV for As on Ta (4−), 1.42 eV for As on Ta (2−), 2.89 eV for the As vacancy (4−, spin 1/2), 3.65 eV for As on Co (5−, spin 1/2), 2.98 eV for Ta on As (4−, spin 1), 3.46 eV for As on Co (4−), 2.68 eV for Ta on As (3−, spin 1/2), 2.84 eV for As on Ta (3−, spin 1/2), 2.88 eV for the As vacancy (3−), 3.27 eV for As on Co (3−, spin 1/2), 1.14 eV for Co on Ta (−, spin 5/2), 1.29 eV for the Ta vacancy (−, spin 2), 2.61 eV for Ta on As (2−, spin 1), 1.32 eV for the Co vacancy (−), 2.97 eV for Ta on Co (2−), 3.06 eV for the As vacancy (2−, spin 1/2), 3.20 eV for interstitial As (2−, spin 1/2), 3.28 eV for As on Co (2−), 1.74 eV for As on Ta (−, spin 1/2), 1.93 eV for Co on As (−, spin 5/2), 2.19 eV for interstitial Co (−), 2.75 eV for Ta on As (−, spin 1/2), 3.21 eV for Ta on Co (−, spin 1/2), 3.43 eV for interstitial As (−), 3.53 eV for the As vacancy (−), 3.57 eV for As on Co (−, spin 1/2) and 5.47 eV for interstitial Ta (−). Where a defect costs more at a greater charge, by these energies it never takes that charge with the Fermi level in the gap. Around the Ta vacancy (5−), its 4 nearest Co (at first 2.38 to 2.43 Å away) move about 0.1 Å outwards, and its 6 nearest As (at first 2.79 to 2.90 Å away) move about 0.1 Å inwards.", "The Co vacancy (3+), Ta on As (6+), Co on Ta (4+), Co on Ta (3+) and As on Ta (3+) are left out, since each doesn't hold that charge here, and takes electrons from the valence band or from distant atoms. Interstitial As (2+), As on Co (3+), interstitial Ta (3−), interstitial Ta (2−), interstitial Co (3−), interstitial Co (2−), interstitial As (3−), Ta on Co (3−), As on Ta (6−) and As on Ta (5−) are left out, since each doesn't hold that charge here, and gives electrons to the conduction band or to distant atoms. Whether a defect holds a charge was tested only in PBEsol or r²SCAN, so a state that is left out might be held with the Fermi level between r²SCAN's band edge and HSE06's. A hole or an electron in a wide orbital that is made of a band's own states is taken to move with that band's edge from r²SCAN to HSE06. The formation energies above include that change, which is 0.51 eV for the Co vacancy (2+, spin 1/2), 0.51 eV for the As vacancy (2+, spin 1/2), 0.03 eV for interstitial Ta (+, spin 1), 1.03 eV for interstitial Ta (4+, spin 1/2), 0.05 eV for Ta on Co (2+), 1.03 eV for Ta on As (2+, spin 1), 2.05 eV for Ta on As (4+), 1.03 eV for Ta on As (3+, spin 1/2), 0.51 eV for Ta on As (+, spin 1/2), 1.54 eV for Ta on As (5+, spin 1/2), 0.51 eV for Co on As (2+, spin 1), 0.51 eV for Co on As (3+, spin 3/2), 1.03 eV for As on Ta (2+), 1.03 eV for As on Ta (4+), 0.05 eV for the Co vacancy (−), 0.03 eV for the Co vacancy (3−, spin 1), 0.05 eV for the Co vacancy (2−, spin 1/2), 0.03 eV for the Co vacancy (4−, spin 1/2), 0.05 eV for the As vacancy (3−), 0.05 eV for the As vacancy (4−, spin 1/2), 0.16 eV for interstitial Ta (−), 0.03 eV for interstitial As (2−, spin 1/2), 0.11 eV for Ta on Co (2−), 0.11 eV for Ta on Co (4−), 0.08 eV for Ta on Co (−, spin 1/2), 0.03 eV for Ta on As (4−, spin 1), 0.03 eV for Ta on As (5−, spin 1/2), 0.03 eV for Co on Ta (5−, spin 1/2), 0.05 eV for As on Co (2−), 0.05 eV for As on Co (4−), 0.11 eV for As on Co (6−), 0.03 eV for As on Co (−, spin 1/2) and 0.08 eV for As on Co (5−, spin 1/2)."]}, "run_times": {"this_property": ["Our DFT code, r²SCAN single point (14 atoms, 45 k-points): 15 s on 4 vCPUs (AMD EPYC).", "Our DFT code, HSE06 single point with band energies (14 atoms, 81 k-points, bands at 7 k-points): 3.9 min on 16 vCPUs (AMD EPYC).", "Our DFT code, r²SCAN single point with band energies (14 atoms, 5×5×5 k-mesh, bands at 4 k-points): 26 s on 4 vCPUs (AMD EPYC).", "Our DFT code, r²SCAN DFPT Γ-point phonons, permittivity and Born charges with their ground state (14 atoms, 96 k-points, further k-points of its own for the field's response): 77 s on 16 vCPUs (AMD EPYC).", "pydefect, finite-size charge corrections, 448 runs: 1 to 6 s each on 4 vCPUs, summing to 22 min.", "Its runs, timed or not, include those on the perfect crystal, and any on an element, but not those behind its hull of competing phases."]}}